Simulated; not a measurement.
{"formula": "Hf6GeAs3P2", "space_group": "C2/m", "property": "optical response and colour of a metal", "method": {"name": "r²SCAN", "program": "dft", "known_error": "In our tests on 21 metals, its reflectance near 633 nm missed the measured one by 4 percentage points in the median, but by 19 to 28 in copper, TiN and AuAl₂, and in an earlier test by 38 in VN."}, "notes": ["The spectrum is that of independent particles, without local fields or spin–orbit coupling. The free electrons' damping isn't calculated, but taken as 0.1 eV. The transitions between bands are smeared by 0.1 eV, and their lifetimes, which would smooth peaks and dips, are left out.", "A reflectance is a flat surface's at normal incidence, and the colour is that of its mirror reflection in daylight. They and ε are means over polarisations. The film is free-standing and has that mean ε, and the sunlight is AM1.5G. The sphere is far smaller than the wavelength, and a value for a range is a mean over photon energy.", "The lowest plasmon is taken as the first energy at which ε₁ rises through zero with an ε₂ under 2, or under 5 if that zero is sharp. The strongest peak of energy loss can lie far higher. Over 8 eV ε₁ often grazes zero, so the plasmon can be many eV wide, and another zero could have counted. Its energy hasn't been tested against measurement."], "structure": {"cell": {"a": 16.524, "b": 3.767, "c": 7.577, "beta": 103.75}, "sites": [["Hf", "4i", 0.1683, 0, 0.1014], ["Hf", "4i", 0.1735, 0, 0.5697], ["Hf", "4i", 0.4932, 0, 0.7492], ["Ge", "2a", 0, 0, 0], ["As", "2c", 0, 0, 0.5], ["As", "4i", 0.336, 0, 0.1679], ["P", "4i", 0.3331, 0, 0.6665]], "relaxed_in": "r²SCAN", "starting_structure": "a calculated one from the Alexandria database"}, "values": {"unscreened_plasma_energy_of_free_electrons_eV": 3.92, "least_unscreened_plasma_energy_over_polarisations_eV": 2.81, "polarisation_of_plasmon_and_onset": "in the direction in which the crystal conducts best", "lowest_plasmon_eV": 19.45, "interband_onset_eV": null, "reflectance_percent": {"450 nm": 42, "550 nm": 43, "633 nm": 45, "650 nm": 46}, "permittivity_at_633_nm": {"ε1": 2.5, "ε2": 14}, "interband_ε2": {"0.5 eV": 93, "0.75 eV": 30, "1 eV": 19, "1.25 eV": 19, "1.5 eV": 18, "2 eV": 14, "3 eV": 12, "5 eV": 11}, "colour_CIELAB": {"L*": 72, "a*": 0, "b*": 1, "C*": 1}, "sunlight_absorbed_by_an_opaque_piece_percent": 46, "daylight_through_a_10_nm_film_percent": 31, "width_of_hyperbolic_range_eV": 0.0, "absorption_of_a_small_sphere_in_water_um2_per_um3": {"400 to 700 nm": 15, "700 to 1350 nm": 7.2}, "mean_interband_ε2_from_800_to_2500_nm": 29}, "ground_state": {"method": "r²SCAN", "program": "dft", "energy_above_hull_meV_per_atom": 80, "magnetic_order": "none"}, "notes_on_the_results": {"notes": ["The free electrons' plasma energy is 3.92 eV (5.0 along b, 3.6 nearly perpendicular to the ab plane and 2.8 at 9° from a). The plasmon is given for light polarised in the direction in which the crystal conducts best. That polarisation's ε₁ first rises through zero at 1.81 eV, but with an ε₂ of 12 that is too damped to count as a plasmon. The lowest zero that is sharp, or has little loss, is the plasmon at 19.45 eV.", "For light polarised in the direction in which the crystal conducts best, the ε₂ of the transitions between bands is already over 1 at 0.3 eV, the lowest energy that is looked at, so no onset is given. A clear window, in which it stays under 1 just above the plasmon, is looked for only where the plasmon lies under 5 eV.", "At 633 nm, depending on the polarisation, the reflectance runs from 42 to 50%, a contrast of 8 points.", "The absorption of a small sphere of it in water has no strong, clear peak between 0.5 and 5 eV, but rises to 43 μm² per μm³ by 5 eV. The sphere's plasmon needs ε₁ near −3.5 and a small ε₂.", "From 0.76 eV to 1.81 eV, ε₁ is negative for one polarisation and positive for another, and that is the widest of several such stretches. But to count as hyperbolic it has to be larger in size than ε₂ in both, and no such range is 0.05 eV wide. Within that stretch it comes nearest at 1.16 eV, where ε is −14 + 19i at 47° from a and 16 + 22i at 33° from c."]}, "run_times": {"this_property": ["r²SCAN single point with independent-particle optics (12 atoms, 288 k-points, 211 bands, k·p interpolation between the k-points): 91 s on 16 vCPUs (Intel Xeon)."]}}